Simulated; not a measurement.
{"formula": "Sr2MgH6", "space_group": "P-3m1", "property": "point defect", "of": {"defect": "Cu on Mg's site"}, "method": {"name": "r²SCAN supercell at one k-point, searched from several starting structures in PBEsol, corrected for its size, and set against HSE06's band edges", "program": "VASP 6.6.1, with our DFT code for the band edges and the permittivity, and pydefect 0.10.1 for the correction", "known_error": "Twenty-nine levels of Ti to Cu, nearly all in tetrahedral semiconductors, were 0.2 eV from measured ones on average, but both in gaps of over 3.5 eV were 0.8 too high; formation energies were 0.5 eV off for Schottky and Frenkel pairs, nearly all in halides, and a like calculation of neutral oxygen vacancies was 0.8 eV off."}, "notes": ["Charges from +3 to −3 were calculated, in a supercell of 54 atoms whose images lie 9.5 Å apart. There, at one mean-value k-point, away from Γ, VASP relaxed 26 defect structures with PBEsol, and then, with r²SCAN, the best at each charge that the defect held. A relaxation stops, often at its first step in the second functional, once it is predicted to gain under 4 meV more in the first or 8 meV in the second, and that gain is counted. One that runs out of steps may have up to 50 meV left. The size correction (after Kumagai and Oba) uses a static permittivity of 11.9 to 17.2 by axis.", "Where Cu has a partly filled d or f shell, its levels are less sure, since r²SCAN misplaces such a shell.", "The remaining notes are on the crystal's structure and ground state.", "The gap in r²SCAN is typically 20 to 30% too narrow, by our tests."], "caution": "Some of these results are doubtful; see the notes after them.", "structure": {"cell": {"a": 5.471, "c": 4.187}, "sites": [["Sr", "2d", "1/3", "2/3", 0.2636], ["Mg", "1a", 0, 0, 0], ["H", "6i", 0.1767, 0.8233, 0.7652]], "relaxed_in": "r²SCAN", "starting_structure": "a calculated one from the Materials Project"}, "values": {"host_band_gap_eV": 3.72, "stable_charges": [3, 2, 1, -1], "further_charges_may_be_stable": true, "transition_levels": [{"charges": "+3/+2", "above_valence_band_eV": 0.74, "below_conduction_band_eV": 2.98}, {"charges": "+2/+1", "above_valence_band_eV": 0.81, "below_conduction_band_eV": 2.91}, {"charges": "+1/-1", "above_valence_band_eV": 2.0, "below_conduction_band_eV": 1.72}], "formation_energy_with_fermi_level_at_valence_band_top_eV": {"+3": -1.32, "+2": -0.58, "+1": 0.24, "0": 2.3, "-1": 4.23}, "formation_energy_with_fermi_level_in_mid_gap_eV": 2.1, "growth_for_these_energies": {"chemical_potentials_from_elements_at_0_K_eV": {"Cu": -0.28, "Mg": 0.0}, "in_equilibrium_with": ["elemental Mg", "solid SrH₂ from the Materials Project", "solid SrMgH₄ from the Materials Project", "solid Mg₂Cu from the Materials Project"]}, "unpaired_electrons": {"+3": 0, "+2": 1, "+1": 0, "-1": 0}, "capture_of_a_carrier": {"charge_before": -1, "captures": "hole", "zero_phonon_line_eV": 1.94, "relaxation_energy_eV": 0.81, "mean_phonon_energy_meV": 100, "huang_rhys_factor": 8.1, "classical_barrier_to_nonradiative_capture_eV": 0.39, "emission_peak_if_radiative_eV": 1.13, "emission_width_at_300_K_eV": 0.69}}, "ground_state": {"method": "r²SCAN", "program": "our DFT code", "energy_above_hull_meV_per_atom": 5, "magnetic_order": "none"}, "notes_on_the_results": {"notes": ["Aligned by the mean electrostatic potential, HSE06's valence-band top lies 0.38 eV below r²SCAN's, and its conduction-band bottom 0.06 eV above r²SCAN's, whose gap is 3.28 eV with the supercell's settings. Unless it is said below, a deep level stays put while those edges move, so its depth changes by that edge's shift.", "The level (+1/−1) takes more than one electron at once, but there the charge 0 lies 0.06 eV higher, so near that a negative U isn't shown.", "At a charge of −1, it has 6 H at 1.82 to 1.91 Å, where Mg had 6 H at 1.94 Å, and 2 H atoms have moved 2.5 to 2.6 Å off their sites. At a charge of +1, it has 5 H at 1.60 to 1.96 Å, where Mg had 6 H at 1.94 Å (of which 1 H is now 2.74 Å away), and lies 0.4 Å off the site, and one H atom has moved 2.5 Å off its site, and two H have formed a bond of 0.82 Å. At a charge of +2, with one unpaired electron and 53% of the atoms' spin on one Cu, it has 5 H at 1.60 to 1.80 Å, where Mg had 6 H at 1.94 Å (of which 2 H are now 2.36 to 3.06 Å away), and lies 1.0 Å off the site, and 2 H atoms have moved 2.3 Å off their sites, and two H have formed a bond of 0.78 Å. At a charge of +3, it has 5 H at 1.50 to 1.67 Å, where Mg had 6 H at 1.94 Å (of which 2 H are now 2.43 to 3.15 Å away), and lies 1.0 Å off the site, and 2 H atoms have moved 2.3 Å off their sites, and two H have formed a bond of 0.78 Å.", "By these energies the crystal can't form from H₂ at 1000 K and 1 bar (−0.71 eV for H), so, of the growths that its competing phases allow, the one that needs the least of that gas is taken, whether or not it is the best. These energies put the crystal 5 meV per atom above its competing phases of other formulas, which is within the functional's error, so it is taken as level with them, which narrows the chemical potentials' range or fixes them.", "At a charge of −1 the defect can capture a hole from the valence-band top, which frees 1.94 eV. The atoms then move, by 1.9 amu^½ Å in mass-weighted distance, and give 0.81 eV to phonons, so the emission peaks at 1.13 eV. Of that relaxation, 0.39 eV is the correction for the cell's size, mostly for the ions' polarisation beyond it. The motion and its forces are only those within the cell. By the forces that set off that motion, the phonons' mean energy is 100 meV, and so the Huang–Rhys factor is 8.1. That makes the band 0.67 eV wide at half its height in the cold, and 0.69 eV at 300 K. The two states' parabolas cross 0.39 eV up, which is the classical barrier to capture without light. Any error in HSE06's gap passes into these energies. This capture is at the level (0/−1), 1.94 eV above the valence-band top and 1.78 eV below the conduction-band bottom. That isn't among the levels above, since the state at a charge of 0 misses being stable by 0.06 eV where it comes nearest. In that state, with one unpaired electron and 59% of the atoms' spin on one Cu, it has 6 H at 1.66 to 2.02 Å, where Mg had 6 H at 1.94 Å, and 2 H atoms have moved 2.4 to 2.5 Å off their sites. Stiff modes rule the phonons' mean energy, so the Huang–Rhys factor is a lower bound. This isn't the light of a transition within Cu's own d or f shells, which wasn't calculated. In our tests in GaN, this method's emission peaks were 0.15 to 0.9 eV too low.", "With the Fermi level less than 0.44 eV above the valence-band top its energy is below zero, so it would form until it had pushed the Fermi level back.", "The charge +2 is stable by only 0.03 eV, which is within this method's error, so it may not be stable at all. No charge more positive than +3 was calculated, though it may reach one, so a level may be missing, and the formation energy too high. Each charge's spin was chosen at a k-point that splits degenerate levels, and in PBEsol unless another came close there, so a higher one may be the true one. Only the nearest neighbours are listed, so longer bonds may be left out. HSE06 often makes so wide a gap too narrow, by a few tenths of an eV or, in the widest, by over 2 eV, so levels may lie further from one edge or both than is given, and one just inside the true gap may be missed. The edges' error also passes into the formation energies of charged states, and of those with a shallow or localised carrier."]}, "run_times": {"this_property": ["Our DFT code, r²SCAN single point (9 atoms, 150 k-points): 7 s on 4 vCPUs (Intel Xeon).", "Our DFT code, HSE06 single point with band energies (9 atoms, 60 k-points, bands at 2 k-points): 7 s on 16 vCPUs (Intel Xeon).", "Our DFT code, r²SCAN single point with band energies (9 atoms, 189 k-points, bands at 4 k-points): 6 s on 4 vCPUs (Intel Xeon).", "Our DFT code, r²SCAN DFPT Γ-point phonons, permittivity and Born charges with their ground state (9 atoms, 150 k-points, further k-points of its own for the field's response): 10 s on 16 vCPUs (AMD EPYC).", "pydefect, finite-size charge corrections, 28 runs: 2 to 3 s each on 4 vCPUs (AMD EPYC), summing to 71 s.", "Its runs, timed or not, include those on the perfect crystal, and any on an element, but not those behind its hull of competing phases."]}}